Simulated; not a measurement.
{"formula": "Ag2BeSiSe4", "space_group": "I-4", "property": "point defect", "of": {"defect": "Be vacancy"}, "method": {"name": "HSE06 supercell at one k-point, with the atoms held where r²SCAN left them after a search in PBEsol, and corrected for its size", "program": "VASP 6.6.1, with our DFT code for the band gap and the permittivities, and pydefect 0.10.1 for the correction", "known_error": "This sort of defect wasn't checked systematically, but donors' levels deeper than 0.1 eV were 0.3 eV from measured ones on average, and anion vacancies' 0.5 eV."}, "notes": ["Charges from +2 to −2 were calculated, in a supercell of 48 atoms whose images lie 10.7 Å apart. There, at one mean-value k-point, away from Γ, VASP relaxed 25 defect structures with PBEsol, and then, with r²SCAN, the best at each charge that the defect held. A relaxation stops, often at its first step in the second functional, once it is predicted to gain under 4 meV more in the first or 8 meV in the second, and that gain is counted. One that runs out of steps may have up to 50 meV left. The size correction (after Kumagai and Oba) uses a static permittivity of 8.9 to 9.6 by axis.", "At a charge of 0 or above, the vacancy's holes can bond the anions around it in many ways. So further starting structures brought those anions together, or moved one towards the empty site. The most promising new structures, if any, were also relaxed in r²SCAN, and count where it finds them clearly lower. A still lower one isn't ruled out.", "Each charge's spin was chosen at a k-point that splits degenerate levels, and in PBEsol unless another came close there, so a higher one may be the true one.", "The remaining notes are on the crystal's structure and ground state.", "r²SCAN puts Cu's and Ag's filled d levels too high, so such a compound's gap is typically 0.6 to 1.1 eV too narrow, and can close."], "caution": "Some of these results are doubtful; see the notes after them.", "structure": {"cell": {"a": 5.907, "c": 10.243}, "sites": [["Ag", "2a", 0, 0, 0], ["Ag", "2c", 0, 0.5, 0.25], ["Be", "2b", 0, 0, 0.5], ["Si", "2d", 0, 0.5, 0.75], ["Se", "8g", 0.1946, 0.2484, 0.6219]], "relaxed_in": "r²SCAN", "starting_structure": "a calculated one from the Alexandria database"}, "values": {"host_band_gap_eV": 2.44, "stable_charges": [0, -1, -2], "further_charges_may_be_stable": true, "transition_levels": [{"charges": "0/-1", "above_valence_band_eV": null, "below_conduction_band_eV": null}, {"charges": "-1/-2", "above_valence_band_eV": 0.81, "below_conduction_band_eV": 1.63}]}, "ground_state": {"method": "r²SCAN", "program": "our DFT code", "energy_above_hull_meV_per_atom": 17, "magnetic_order": "none"}, "notes_on_the_results": {"notes": ["VASP then ran HSE06 on five of the defect's structures and on the perfect cell, with the atoms held. Those are the states that were stable in r²SCAN or might become so, and the hybrid hasn't tested any other charge. The valence-band top is the perfect cell's highest level, moved by r²SCAN's step from its k-point to the true top, and the gap of 2.4 eV is HSE06's by our DFT code.", "A carrier is widely spread in the hybrid. In so small a cell its exchange with itself and the size correction then make its level too deep, so that isn't settled. In our tests such acceptors came out 0.15 to 0.35 eV deeper than measured.", "A charge of +1 isn't counted, since its last carriers may belong to the host, and stay near the defect only in so small a cell. But it may be a real state of the defect.", "As the Fermi level rises through the gap, the defect's charge seems to go from +1 to 0, then −1, then −2. (+1/0) isn't settled, and came out 0.14 eV above the valence-band top and 2.30 eV below the conduction-band bottom. (0/−1) isn't settled, and came out 0.39 eV above the valence-band top and 2.05 eV below the conduction-band bottom. (−1/−2) lies 0.81 eV above the valence-band top and 1.63 eV below the conduction-band bottom.", "Counting from the valence-band top, the study from r²SCAN's energies, in the same gap, has (0/−1) at 0.21 eV; (−1/−2) at 1.00 eV. Not all of that study's levels are settled.", "At a charge of −2, its 4 nearest Se (at first 2.24 Å away) move about 0.05 Å inwards. At a charge of −1, with one unpaired electron and 33% of the atoms' spin on two Se, its 4 nearest Se (at first 2.24 Å away) move about 0.05 Å inwards. At a charge of 0, with two unpaired electrons and 42% of the atoms' spin on five Se, its 4 nearest Se (at first 2.24 Å away) move about 0.1 Å inwards. At a charge of +1, with one unpaired electron and 52% of the atoms' spin on three Se, its 4 nearest Se (at first 2.24 Å away) move by up to 0.1 Å outwards and 0.4 Å inwards, and two Se have formed a bond of 2.50 Å.", "At a charge of 0 a carrier has a wide orbital, which in so small a cell gains up to 0.12 eV too much by exchange with itself, so it may be bound that much less.", "HSE06 often makes so wide a gap too narrow, by a few tenths of an eV or, in the widest, by over 2 eV, so levels may lie further from one edge or both than is given, and one just inside the true gap may be missed."]}, "run_times": {"this_property": ["Our DFT code, r²SCAN single point (8 atoms, 4×4×4 k-mesh): 11 s on 4 vCPUs (AMD EPYC).", "Our DFT code, HSE06 single point with band energies (8 atoms, 4×4×4 k-mesh, bands at 2 k-points): 35 s on 16 vCPUs (AMD EPYC).", "Our DFT code, r²SCAN single point with band energies (8 atoms, 5×5×5 k-mesh, bands at 4 k-points): 9 s on 4 vCPUs (AMD EPYC).", "Our DFT code, r²SCAN DFPT Γ-point phonons, permittivity and Born charges with their ground state (8 atoms, 5×5×5 k-mesh, further k-points of its own for the field's response): 58 s on 16 vCPUs (AMD EPYC).", "pydefect, finite-size charge corrections, 31 runs: 2 to 4 s each on 4 vCPUs, summing to 70 s.", "Its runs, timed or not, include those on the perfect crystal, and the semilocal search for the defect's structures."]}}